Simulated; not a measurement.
{"title": "Infrared bands before and after a step. SiH₃CH₃(g) → SiH₂CH₃* + H*, at the two atoms of one dimer (bare Si and bare Si) on Si(001)-2×1", "sort": "dissociative adsorption", "process": "epitaxy on Si from the vapour, or its doping, pretreatment or contamination", "equation": "SiH₃CH₃(g) → SiH₂CH₃* + H*", "surface": "Si(001)-2×1: rows of dimers, eight to a cell. It is clean. The site is the two atoms of one dimer (Si and Si), which are bare. In the equation, * marks a group on the surface.", "molecules": ["methylsilane"], "series": [{"series": "dissociative adsorption, as the reaction changes (crystal: Si; face: (001)-2×1; cover of the other sites: none; at the two atoms of one dimer (bare Si and bare Si))", "what_changes": "the reaction", "here": "SiH₃CH₃(g) → SiH₂CH₃* + H*"}, {"series": "dissociative adsorption, as the crystal changes (reaction: SiH₃CH₃(g) → SiH₂CH₃* + H*; face: (001)-2×1; cover of the other sites: none; site: the two atoms of one dimer)", "what_changes": "the crystal", "here": "Si, at the two atoms of one dimer (bare Si and bare Si)"}, {"series": "dissociative adsorption, as the crystal changes (reaction: SiH₃CH₃(g) → SiH₂CH₃* + H*; face: (001)-2×1; cover of the other sites: none; strain: that of growth on Si; at the two atoms of one dimer (bare Si and bare Si))", "what_changes": "the crystal", "here": "Si"}, {"series": "dissociative adsorption, as the face changes (reaction: SiH₃CH₃(g) → SiH₂CH₃* + H*; crystal: Si; cover of the other sites: none)", "what_changes": "the face", "here": "(001)-2×1, at the two atoms of one dimer (bare Si and bare Si)"}, {"series": "dissociative adsorption, as the cover of the other sites changes (reaction: SiH₃CH₃(g) → SiH₂CH₃* + H*; crystal: Si; face: (001)-2×1; at the two atoms of one dimer (bare Si and bare Si))", "what_changes": "the cover of the other sites", "here": "none"}, {"series": "dissociative adsorption, as the site changes (reaction: SiH₃CH₃(g) → SiH₂CH₃* + H*; crystal: Si; face: (001)-2×1; cover of the other sites: none)", "what_changes": "the site", "here": "at the two atoms of one dimer (bare Si and bare Si)"}, {"series": "dissociative adsorption, as the site's atoms change (reaction: SiH₃CH₃(g) → SiH₂CH₃* + H*; crystal: Si; face: (001)-2×1; cover of the other sites: none; site: the two atoms of one dimer)", "what_changes": "the site's atoms", "here": "at the two atoms of one dimer (bare Si and bare Si)"}, {"series": "dissociative adsorption, as the strain changes (reaction: SiH₃CH₃(g) → SiH₂CH₃* + H*; crystal: Si; face: (001)-2×1; cover of the other sites: none; at the two atoms of one dimer (bare Si and bare Si))", "what_changes": "the strain", "here": "none"}, {"series": "dissociative adsorption, as the top layers change (reaction: SiH₃CH₃(g) → SiH₂CH₃* + H*; crystal: Si; face: (001)-2×1; cover of the other sites: none; site: the two atoms of one dimer)", "what_changes": "the top layers", "here": "the crystal's own, at the two atoms of one dimer (bare Si and bare Si)"}, {"series": "dissociative adsorption, as a guest atom changes (reaction: SiH₃CH₃(g) → SiH₂CH₃* + H*; crystal: Si; face: (001)-2×1; cover of the other sites: none; at the two atoms of one dimer (bare Si and bare Si))", "what_changes": "a guest atom", "here": "none"}], "method": {"structures": "The slab has 7 atomic layers, and was built at the bulk's r²SCAN+rVV10 lattice constants. Its lowest two layers are held, as is the underside's ending of H. The top's reconstruction and cover were chosen, and weren't tested against others. A learned potential (or in a few steps a rule) proposed the step's product, and r²SCAN+rVV10 in our DFT code relaxed it and the surface before the step. Lower forms may exist. The periodic cell is 15.37 by 15.37 Å at 90°, with about 10 Å of vacuum along z. For this record each method relaxed all but the 64 held atoms again, in that same cell, by our quasi-Newton optimiser on VASP's forces, to 0.015 eV/Å unless a doubt says otherwise.", "dft": "Plane-wave PAW DFT in VASP 6.6.1, with a cutoff of 520 eV, the single k-point (0.25, 0.25), Gaussian smearing of 0.02 eV, a dipole correction, and no spin unless a note says so. A value is r²SCAN+rVV10's unless it names another method.", "vibrations": "Each method's force constants are from central differences of its forces, at ±0.03 Å, or ±0.015 Å for an H on C, N, O, F or another H. Only the atoms whose positions are listed move: the added and the reacting groups, some other groups whose bond to H the step stretches, shortens or turns, and some of the atoms that hold them. The others are held in place, and atoms that a translation of the slab relates share their constants.", "bands": "A band gathers nearby modes with one assignment, and gives their summed intensity and their mean wavenumber, weighted by the intensities of r²SCAN+rVV10's modes. Another method's modes, and those with every moving H replaced by D, are matched by overlap, and left out where that is poor. Modes under 300 cm⁻¹ aren't given, nor the slab's own, nor most that are dark because like groups move out of phase. A band's coupling is the kinetic energy that the held neighbours would have as free masses, as a share of its own. It's stated from 4%, where the band is less sure, and the band is left out from 8%, or from 30% for a ligand's own motion. Some that are given still lie among the slab's own phonons, and would mix with them.", "assignments": "Our code makes the assignments, by each bond's share of the potential energy and the bends' kinetic energies. Shares are rough for bends, and for bonds in a ring or a bridge, so a name with a share under half is unsure too. “On” lists a group's bonded neighbours, and a dash says nothing of a bond's order. Symmetric and antisymmetric compare a bridge's bonds to like atoms, and otherwise the like bonds of the atom that is named first. A force constant is the Cartesian one between the bond's two atoms, along the bond, and not a valence one.", "intensities": "An intensity is the usual double-harmonic one, per mole of cells, for only the named directions of the field. The normal one is from the slope of the whole cell's dipole, so it includes the slab's screening, and is that for a field in the vacuum. That slope is found from the forces in fields of ±0.1 V/Å. The in-plane one sums both directions, from PBEsol's Born charges by perturbation theory, with no dipole correction. These are rough on so few k-points, and what their sum misses zero by is taken off the slab's own heavy atoms. ", "anharmonicity": "“With anharmonicity” is an estimate for stretches of H, which takes each bond as a Morse oscillator whose exponent is from DFT's forces at ±0.06 Å, with one exponent for all of a carbon's H. It's rough for hydrogen-bonded groups."}, "known_errors": ["Against 31 measured bands of groups on semiconductors, r²SCAN+rVV10's wavenumbers (with anharmonicity for stretches of H, and otherwise harmonic) are a median 0.6% off, or 12 cm⁻¹, with 12 too high. 30 are within 6%, and the worst is 7% off. Of 23 differences of 20 cm⁻¹ or more between like bands, 23 have the right sign, and their median error is 30%. That passed our marks, which were a median of 2.5%, nine in ten within 6%, four signs in five, and differences to 50%.", "Intensities weren't checked on surfaces. In 21 measured bands of 8 small gases, r²SCAN+rVV10's are a median 18% off, and lie between 0.7 and 1.6 times the measured ones, which are themselves unsure by 10 to 20%.", "On 10 structures, letting one more shell of atoms move moved the bands above 1200 cm⁻¹ by a median of under 0.1% (at most 0.9%), and moved or split the lower ones by a median 0.7% (at most 7.4%). The former's intensities of over 10 km/mol changed by a median of under 1% (at most 87%).", "On 10 structures, a cutoff of 800 eV with finer grids (or on a metal a finer k-mesh and semicore shells) moved the bands above 1200 cm⁻¹ by a median 0.4% (at most 0.9%), and moved or split the lower ones by a median 0.2% (at most 2.1%). The former's intensities of over 10 km/mol changed by a median 3% (at most 25%).", "Wavenumbers are unscaled, and are for this one structure at rest, with its periodic images moving in phase. Overtones, Fermi resonances, line widths, temperature, other conformers and sites, and coupling to groups that are held are all left out."], "after_the_step": {"moving_atoms": "Si₃CH₆", "modes_given": "19 of 30", "bands": [{"assignment": "antisymmetric C–H stretch of CH₃ on Si", "at": "C146", "modes": 2, "harmonic_per_cm": {"r²SCAN+rVV10": 3103, "rev-vdW-DF2": 3015, "PBEsol": 3041}, "range_per_cm": [3102, 3111], "with_anharmonicity_per_cm": 2976, "harmonic_with_D_per_cm": 2296, "normal_intensity_km_per_mol": {"r²SCAN+rVV10": 3.0, "rev-vdW-DF2": 3.2, "PBEsol": 1.1}, "in_plane_intensity_km_per_mol": {"PBEsol": 3.6}, "bond_Å": {"r²SCAN+rVV10": 1.093, "rev-vdW-DF2": 1.102, "PBEsol": 1.103}, "force_constant_eV_per_Å2": 30.4}, {"assignment": "symmetric C–H stretch of CH₃ on Si", "at": "C146", "modes": 1, "harmonic_per_cm": {"r²SCAN+rVV10": 3019, "rev-vdW-DF2": 2938, "PBEsol": 2953}, "with_anharmonicity_per_cm": 2892, "harmonic_with_D_per_cm": 2167, "normal_intensity_km_per_mol": {"r²SCAN+rVV10": 0.1, "rev-vdW-DF2": 0.1, "PBEsol": 0.1}, "in_plane_intensity_km_per_mol": {"PBEsol": 3.4}, "bond_Å": {"r²SCAN+rVV10": 1.093, "rev-vdW-DF2": 1.102, "PBEsol": 1.103}, "force_constant_eV_per_Å2": 30.4}, {"assignment": "Si–H stretch of SiH₂ on C and Si", "at": "Si145", "modes": 2, "harmonic_per_cm": {"r²SCAN+rVV10": 2175, "rev-vdW-DF2": 2104, "PBEsol": 2116}, "range_per_cm": [2166, 2193], "by_field_per_cm": {"normal": 2193, "in_plane": 2174}, "with_anharmonicity_per_cm": 2096, "harmonic_with_D_per_cm": 1563, "normal_intensity_km_per_mol": {"r²SCAN+rVV10": 14, "rev-vdW-DF2": 14, "PBEsol": 11}, "in_plane_intensity_km_per_mol": {"PBEsol": 260}, "bond_Å": {"r²SCAN+rVV10": 1.49, "rev-vdW-DF2": 1.501, "PBEsol": 1.503}, "force_constant_eV_per_Å2": 16.1}, {"assignment": "Si–H stretch of SiH on three Si", "at": "Si12", "modes": 1, "harmonic_per_cm": {"r²SCAN+rVV10": 2153, "rev-vdW-DF2": 2072, "PBEsol": 2083}, "with_anharmonicity_per_cm": 2072, "harmonic_with_D_per_cm": 1548, "normal_intensity_km_per_mol": {"r²SCAN+rVV10": 11, "rev-vdW-DF2": 12, "PBEsol": 9.5}, "in_plane_intensity_km_per_mol": {"PBEsol": 9.7}, "bond_Å": {"r²SCAN+rVV10": 1.494, "rev-vdW-DF2": 1.507, "PBEsol": 1.509}, "force_constant_eV_per_Å2": 16.0}, {"assignment": "antisymmetric deformation of CH₃ on Si", "at": "C146", "modes": 2, "harmonic_per_cm": {"r²SCAN+rVV10": 1438, "rev-vdW-DF2": 1399, "PBEsol": 1374}, "range_per_cm": [1436, 1440], "harmonic_with_D_per_cm": 1038, "normal_intensity_km_per_mol": {"r²SCAN+rVV10": 3.0, "rev-vdW-DF2": 3.0, "PBEsol": 3.5}, "in_plane_intensity_km_per_mol": {"PBEsol": 21}}, {"assignment": "umbrella of CH₃ on Si", "at": "C146", "modes": 1, "harmonic_per_cm": {"r²SCAN+rVV10": 1265, "rev-vdW-DF2": 1235, "PBEsol": 1208}, "harmonic_with_D_per_cm": 992, "normal_intensity_km_per_mol": {"r²SCAN+rVV10": 1.6, "rev-vdW-DF2": 1.0, "PBEsol": 1.8}, "in_plane_intensity_km_per_mol": {"PBEsol": 3.0}}, {"assignment": "scissor of SiH₂ on C and Si", "at": "Si145", "modes": 1, "harmonic_per_cm": {"r²SCAN+rVV10": 934, "rev-vdW-DF2": 900, "PBEsol": 885}, "normal_intensity_km_per_mol": {"r²SCAN+rVV10": 0.3, "rev-vdW-DF2": 0.3, "PBEsol": 0.0}, "in_plane_intensity_km_per_mol": {"PBEsol": 87}}, {"assignment": "rock of CH₃ on Si", "at": "C146", "share_percent": 60, "mixed_with": "wag of SiH₂ on C and Si (21%)", "modes": 2, "harmonic_per_cm": {"r²SCAN+rVV10": 863, "rev-vdW-DF2": 839, "PBEsol": 824}, "range_per_cm": [860, 880], "by_field_per_cm": {"normal": 860, "in_plane": 865}, "harmonic_with_D_per_cm": 674, "normal_intensity_km_per_mol": {"r²SCAN+rVV10": 110, "rev-vdW-DF2": 98, "PBEsol": 100}, "in_plane_intensity_km_per_mol": {"PBEsol": 200}}, {"assignment": "Si–C stretch of CH₃ on Si", "at": "C146", "share_percent": 78, "modes": 1, "harmonic_per_cm": {"r²SCAN+rVV10": 709, "rev-vdW-DF2": 688, "PBEsol": 697}, "harmonic_with_D_per_cm": 630, "normal_intensity_km_per_mol": {"r²SCAN+rVV10": 15, "rev-vdW-DF2": 17, "PBEsol": 12}, "in_plane_intensity_km_per_mol": {"PBEsol": 6.7}, "bond_Å": {"r²SCAN+rVV10": 1.87, "rev-vdW-DF2": 1.882, "PBEsol": 1.874}, "force_constant_eV_per_Å2": 14.3}, {"assignment": "wag of SiH₂ on C and Si", "at": "Si145", "share_percent": 41, "mixed_with": "rock of CH₃ on Si (38%); Si–C stretch of CH₃ on Si (18%)", "modes": 1, "harmonic_per_cm": {"r²SCAN+rVV10": 668, "rev-vdW-DF2": 649, "PBEsol": 639}, "harmonic_with_D_per_cm": 496, "normal_intensity_km_per_mol": {"r²SCAN+rVV10": 7.6, "rev-vdW-DF2": 8.6, "PBEsol": 12}, "in_plane_intensity_km_per_mol": {"PBEsol": 18}}, {"assignment": "bend of SiH on three Si", "at": "Si12", "modes": 2, "harmonic_per_cm": {"r²SCAN+rVV10": 619, "rev-vdW-DF2": 593, "PBEsol": 581}, "harmonic_with_D_per_cm": 465, "normal_intensity_km_per_mol": {"r²SCAN+rVV10": 0.3, "rev-vdW-DF2": 0.2, "PBEsol": 0.1}, "in_plane_intensity_km_per_mol": {"PBEsol": 510}}, {"assignment": "twist of SiH₂ on C and Si", "at": "Si145", "share_percent": 68, "mixed_with": "rock of CH₃ on Si (24%)", "modes": 1, "harmonic_per_cm": {"r²SCAN+rVV10": 606, "rev-vdW-DF2": 586, "PBEsol": 578}, "harmonic_with_D_per_cm": 448, "normal_intensity_km_per_mol": {"r²SCAN+rVV10": 0.0, "rev-vdW-DF2": 0.0, "PBEsol": 0.0}, "in_plane_intensity_km_per_mol": {"PBEsol": 8.5}}, {"assignment": "Si–Si stretch of SiH₂ on C and Si", "at": "Si145", "share_percent": 61, "mixed_with": "motion of the slab's own bonds (33%)", "modes": 1, "harmonic_per_cm": {"r²SCAN+rVV10": 464, "rev-vdW-DF2": 450, "PBEsol": 451}, "normal_intensity_km_per_mol": {"r²SCAN+rVV10": 0.5, "rev-vdW-DF2": 0.6, "PBEsol": 0.6}, "in_plane_intensity_km_per_mol": {"PBEsol": 0.1}, "bond_Å": {"r²SCAN+rVV10": 2.339, "rev-vdW-DF2": 2.347, "PBEsol": 2.343}, "force_constant_eV_per_Å2": 8.9}, {"assignment": "rock of SiH₂ on C and Si", "at": "Si145", "share_percent": 55, "mixed_with": "motion of the slab's own bonds (21%)", "modes": 1, "harmonic_per_cm": {"r²SCAN+rVV10": 450, "rev-vdW-DF2": 435, "PBEsol": 428}, "normal_intensity_km_per_mol": {"r²SCAN+rVV10": 0.3, "rev-vdW-DF2": 0.3, "PBEsol": 0.1}, "in_plane_intensity_km_per_mol": {"PBEsol": 5.5}}], "agreement": "rev-vdW-DF2's wavenumbers lie a mean 3.1% below r²SCAN+rVV10's, and it agrees on the order of 15 of 15 pairs of bands 20 to 200 cm⁻¹ apart. PBEsol's wavenumbers lie a mean 3.8% below r²SCAN+rVV10's, and it agrees on the order of 15 of 15 pairs of bands 20 to 200 cm⁻¹ apart.", "positions_Å": "Si11 8.45 7.69 13.76; Si12 10.86 7.69 13.73; Si145 7.41 7.62 15.85; C146 7.97 6.13 16.84; H147 7.46 6.08 17.80; H148 7.76 5.20 16.30; H149 9.05 6.17 17.02; H150 11.36 7.68 15.13; H151 5.94 7.56 15.60; H152 7.70 8.88 16.58"}, "difference_spectrum": {"about": "r²SCAN+rVV10's harmonic spectrum of the moving groups alone, after the step less before, for a field along the normal, with Gaussian lines 20 cm⁻¹ wide at half height. These are its largest peaks above 1000 cm⁻¹ that come from the bands given, each as the km/mol of one line of the same height. A band that only shifts makes a loss beside a gain, though one of the two can be too low or too weak to be listed. Gases aren't included. Nor are any groups that were held, whose intensities can change by as much or more, as an adsorbate screens or turns them.", "peaks": [{"per_cm": 3102, "gain": 2.9, "mostly": "antisymmetric C–H stretch of CH₃ on Si"}, {"per_cm": 2193, "gain": 14, "mostly": "Si–H stretch of SiH₂ on C and Si"}, {"per_cm": 2153, "gain": 11, "mostly": "Si–H stretch of SiH on three Si"}, {"per_cm": 1439, "gain": 3.0, "mostly": "antisymmetric deformation of CH₃ on Si"}, {"per_cm": 1265, "gain": 1.6, "mostly": "umbrella of CH₃ on Si"}]}, "notes": ["No bands were calculated before the step, where the reacting site has only bare atoms."], "run_times": ["r²SCAN+rVV10 relaxation in VASP, after a rough warm-up in PBEsol (152 atoms): 936 s on 32 vCPUs (AMD EPYC).", "r²SCAN+rVV10 force constants and dipole derivatives by finite differences in VASP, after a rough warm-up in PBEsol, 3 runs (152 atoms): 5,327 to 9,522 s each on 32 vCPUs (AMD EPYC, Intel Xeon).", "r²SCAN+rVV10 forces in two fields along the normal in VASP, after a rough warm-up in PBEsol (152 atoms): 774 s on 32 vCPUs (AMD EPYC).", "rev-vdW-DF2 relaxation in VASP, after a rough warm-up in PBEsol (152 atoms): 1,762 s on 16 vCPUs (AMD EPYC).", "rev-vdW-DF2 force constants and dipole derivatives by finite differences in VASP, after a rough warm-up in PBEsol, 2 runs (152 atoms): 8,693 to 12,271 s each on 16 vCPUs (AMD EPYC).", "rev-vdW-DF2 forces in two fields along the normal in VASP, after a rough warm-up in PBEsol (152 atoms): 870 s on 16 vCPUs (AMD EPYC).", "PBEsol relaxation in VASP, after a rough warm-up in PBEsol (152 atoms): 994 s on 16 vCPUs (AMD EPYC).", "PBEsol force constants and dipole derivatives by finite differences in VASP, after a rough warm-up in PBEsol, 2 runs (152 atoms): 5,848 to 6,025 s each on 16 vCPUs (AMD EPYC, Intel Xeon).", "PBEsol Born charges by perturbation theory in VASP, after a rough warm-up in PBEsol (152 atoms): 3,278 s on 16 vCPUs (AMD EPYC).", "PBEsol forces in two fields along the normal in VASP, after a rough warm-up in PBEsol (152 atoms): 685 s on 16 vCPUs (AMD EPYC)."]}